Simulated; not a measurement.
{"formula": "Y2Fe3Ir2B4", "space_group": "Fmmm", "property": "altermagnetism and spin splitting", "method": {"name": "r²SCAN", "program": "dft", "known_error": "Its classing of a given order agreed with a second analysis for all 137 antiferromagnets in our tests, so it is as sure as the calculated order and structure."}, "notes": ["The values leave out spin–orbit coupling.", "The remaining notes are on the crystal's structure and ground state.", "r²SCAN puts the magnetic metals Cr, Fe and Co too low in energy beside many of their compounds, so one that has been made can seem unstable, most of all where that element is among its competing phases.", "r²SCAN can give a metal moments that are too large, or that the real one lacks, and can choose the wrong order."], "structure": {"cell": {"a": 5.378, "b": 9.117, "c": 11.092}, "sites": [["Y", "8i", 0, 0, 0.3535], ["Fe", "4a", 0, 0, 0], ["Fe", "8f", 0.25, 0.25, 0.25], ["Ir", "8e", 0.25, 0.25, 0], ["B", "16m", 0, 0.1592, 0.1398]], "relaxed_in": "r²SCAN", "starting_structure": "a calculated one from the Open Quantum Materials Database"}, "values": {"is_altermagnet": false, "largest_spin_moment_within_a_sphere_μB": 2.16}, "ground_state": {"method": "r²SCAN", "program": "dft", "energy_above_hull_meV_per_atom": 91, "magnetic_order": "antiferromagnetic"}, "notes_on_the_results": {"notes": ["In the calculated order, spins are parallel out to 5.38 Å, and opposed in all of the Fe1–Fe1 pairs at 6.16 Å and in all at 7.18 Å. An element's sites are numbered as they come in the structure. The real crystal's pattern can be another.", "It isn't an altermagnet, since a translation takes one spin's atoms to the other's, which makes the two spins' bands the same at every k-point. None of the orders that were searched is one."]}}